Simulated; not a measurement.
{"formula": "TaAlB4", "space_group": "P6/mmm", "property": "relaxed structure and formation energy", "method": {"name": "r²SCAN", "program": "dft", "known_error": "On alloys and other crystals with few anions or none in our tests, it missed measured formation enthalpies by 0.05 eV per atom and volumes by 1.5% on average. Its competing phases and elements may have used any of our builds. Put on one zero, their energies agreed within 0.13 meV per atom in nine of ten, but about one magnetic run in fifty ended in another state."}, "notes": ["A learned potential took the relaxation's first steps, and DFT finished it. No distortion of lower symmetry was looked for, except any that an order of spins or orbitals brings, so the crystal may be unstable against one.", "The values with spin–orbit coupling rest on a further run, with no atom moved. All the others leave it out.", "The hull is built from a list of measured and predicted phases of these elements, in the same method. Most of those were relaxed by a learned potential and then loosely by DFT, which in a few left the potential's cell as it was.", "In our tests the cohesive energies of 22 transition metals missed by 0.4 eV per atom on average, and a compound carries its elements' errors in proportion.", "The states at the Fermi level are averaged over about 0.1 eV.", "The formation energy is relative to bcc Ta, fcc Al and α-rhombohedral B.", "Our list of phases has no other structure of this formula, so none was compared."], "structure": {"cell": {"a": 2.991, "c": 6.818}, "sites": [["Ta", "1a", 0, 0, 0], ["Al", "1b", 0, 0, 0.5], ["B", "4h", "1/3", "2/3", 0.2606]], "relaxed_in": "r²SCAN", "before_relaxation": {"source": "a calculated one, made by putting other elements into a structure from the Materials Project or the Crystallography Open Database and relaxing it with the learned potential PET-OMat", "space_group": "P6/mmm", "cell": {"a": 3.018, "c": 6.741}, "sites": [["Ta", "1a", 0, 0, 0], ["Al", "1b", 0, 0, 0.5], ["B", "4h", "1/3", "2/3", 0.2599]]}}, "values": {"formation_energy_eV_per_atom": -0.382, "energy_above_hull_meV_per_atom": 46, "cohesive_energy_eV_per_atom": 6.43, "band_gap_eV": 0.0, "states_at_fermi_level_per_eV_per_atom": 0.12, "unenhanced_sommerfeld_coefficient_mJ_per_K2_per_mol_of_atoms": 0.27, "density_g_per_cm3": 7.89, "volume_Å3_per_atom": 8.81, "magnetic_order": "none", "formation_energy_with_spin_orbit_eV_per_atom": -0.381, "band_gap_with_spin_orbit_eV": 0.0, "states_at_fermi_level_with_spin_orbit_per_eV_per_atom": 0.12, "dimensions_of_bonding": 3, "is_polar": false, "nearest_neighbours_Å": {"B–B": 1.73, "Al–B": 2.38, "Ta–B": 2.48}, "neighbours": {"Ta": "12 B at 2.48 Å and 6 Ta at 2.99 Å", "Al": "12 B at 2.38 Å", "B": "3 B at 1.73 Å, 3 Al at 2.38 Å and 3 Ta at 2.48 Å"}, "shortest_distances_of_other_pairs_Å": {"Al–Al": 2.99, "Ta–Al": 3.41}, "lowest_mixture_of_other_formulas": [{"formula": "Ta5B12", "space_group": "R-3m", "share_of_atoms": 0.567, "formation_energy_eV_per_atom": -0.711, "structure_is_from": "our own calculations"}, {"formula": "Al23B50", "space_group": "P-1", "share_of_atoms": 0.389, "formation_energy_eV_per_atom": -0.065, "structure_is_from": "the Materials Project"}, {"formula": "Al", "share_of_atoms": 0.044}], "energy_above_that_mixture_meV_per_atom": 46}, "notes_on_the_results": {"notes": ["The relaxed crystal is itself among the listed phases, one from OQMD.", "No moments survive from a start with parallel spins.", "Its electrons could fill whole bands, but these overlap the next by at least 1.45 eV."]}, "run_times": {"relaxation_and_ground_state": ["The learned potential PET-MAD, first guess at the structure, which DFT may not use (6 atoms): 16 s on 4 vCPUs (AMD EPYC).", "r²SCAN single point, 4 runs (6 atoms): from 4 s (720 k-points, light settings) to 6 s (2,312 k-points) on 4 vCPUs (AMD EPYC), summing to 20 s.", "r²SCAN relaxation (6 atoms, 882 k-points, 7 steps): 9 s on 4 vCPUs (AMD EPYC).", "r²SCAN relaxation (6 atoms, 2,312 k-points, 5 steps): 9 s on 16 vCPUs (AMD EPYC).", "r²SCAN single point with band energies (6 atoms, 1,014 k-points, bands at 320 k-points): 7 s on 4 vCPUs (AMD EPYC).", "r²SCAN single point with density of states (6 atoms, 500 k-points, 4,000-point k-mesh for the density of states): 6 s on 4 vCPUs (AMD EPYC).", "r²SCAN+SOC single point with density of states (6 atoms, 500 k-points, 4,000-point k-mesh for the density of states): 8 s on 16 vCPUs (AMD EPYC).", "Together these used 8.4 vCPU-minutes."]}}